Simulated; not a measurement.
{"formula": "CeY3N4", "space_group": "P2/c", "property": "band gap", "method": {"name": "HSE06, without phonons or spin–orbit coupling", "program": "dft", "known_error": "In our tests HSE06 left no gap in two magnets that are measured to have one of about 1 eV or more."}, "notes": ["The calculation keeps the crystal's symmetry, so it could miss a gap that needs orbitals or charges to order, or atoms to pair.", "The remaining notes are on the crystal's structure and ground state.", "r²SCAN leaves the 4f electron of trivalent Ce at the Fermi level, which can make an insulator a metal. A partly filled 4f shell has several states in r²SCAN, and a calculation can end in one that is up to 0.1 eV per atom above the lowest.", "r²SCAN can give a metal moments that are too large, or that the real one lacks, and can choose the wrong order."], "caution": "The crystal's structure or ground state is in some doubt; see the notes after the results.", "values": {"band_gap_eV": 0.0, "sizes_of_the_largest_moments_within_atomic_spheres_μB": {"Ce": 0.77}}, "structure": {"cell": {"a": 6.052, "b": 6.987, "c": 6.047, "beta": 109.48}, "sites": [["Ce", "2e", 0, 0.1268, 0.25], ["Y", "2e", 0, 0.6231, 0.25], ["Y", "2f", 0.5, 0.377, 0.25], ["Y", "2f", 0.5, 0.8727, 0.25], ["N", "4g", 0.2519, 0.1265, 0.0005], ["N", "4g", 0.2508, 0.3757, 0.5]], "relaxed_in": "r²SCAN", "starting_structure": "a calculated one from the Alexandria database"}, "ground_state": {"method": "r²SCAN", "program": "dft", "energy_above_hull_meV_per_atom": 11, "band_gap_eV": 0.0, "magnetic_order": "antiferromagnetic", "kind_of_order_is_decided_in_this_method": false}, "notes_on_the_results": {"notes": ["HSE06's result is from a start with a U on the d or f orbitals (but none in the result), which ends 31 meV per atom below the usual start, with no atom moved.", "The remaining notes are on the crystal's structure and ground state.", "The magnetic order is undecided, since the lowest states are too close to rank with confidence."]}, "run_times": {"this_property": ["HSE06 single point with band energies, 2 runs (32 atoms, 36 k-points, bands at 9 k-points, spin-polarised): 16 to 25 min each on 32 vCPUs (Intel Xeon).", "PBEsol+U single point (32 atoms, 12 k-points, spin-polarised): 2.2 min on 4 vCPUs (Intel Xeon).", "HSE06 single point (32 atoms, 36 k-points, spin-polarised): 17 min on 32 vCPUs (Intel Xeon).", "Together these used 31 vCPU-hours."]}}